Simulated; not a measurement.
{"formula": "BaMg2NiGa", "space_group": "P4/mmm", "property": "optical response and colour of a metal", "method": {"name": "r²SCAN", "program": "dft", "known_error": "In our tests on 21 metals, its reflectance near 633 nm missed the measured one by 4 percentage points in the median, but by 19 to 28 in copper, TiN and AuAl₂, and in an earlier test by 38 in VN."}, "notes": ["The spectrum is that of independent particles, without local fields or spin–orbit coupling. The free electrons' damping isn't calculated, but taken as 0.1 eV. The transitions between bands are smeared by 0.1 eV, and their lifetimes, which would smooth peaks and dips, are left out.", "A reflectance is a flat surface's at normal incidence, and the colour is that of its mirror reflection in daylight. They and ε are means over polarisations. The film is free-standing and has that mean ε, and the sunlight is AM1.5G. The sphere is far smaller than the wavelength, and a value for a range is a mean over photon energy. The dip is the lowest clear local minimum from 390 to 750 nm, and its place is only rough.", "These are the figures of the magnetic order that is given, and can change much with that order. The plasma energy and colour can be far off if the moments are false.", "The lowest plasmon is taken as the first energy at which ε₁ rises through zero with an ε₂ under 2, or under 5 if that zero is sharp. The strongest peak of energy loss can lie far higher. Over 8 eV ε₁ often grazes zero, so the plasmon can be many eV wide, and another zero could have counted. Its energy hasn't been tested against measurement.", "The remaining notes are on the crystal's structure and ground state.", "r²SCAN can give a metal moments that are too large, or that the real one lacks, and can choose the wrong order."], "values": {"unscreened_plasma_energy_of_free_electrons_eV": 2.59, "least_unscreened_plasma_energy_over_polarisations_eV": 2.49, "polarisation_of_plasmon_and_onset": "along c", "lowest_plasmon_eV": 10.8, "interband_onset_eV": null, "reflectance_percent": {"450 nm": 55, "550 nm": 53, "633 nm": 47, "650 nm": 46}, "permittivity_at_633_nm": {"ε1": 13, "ε2": 18}, "dip_in_reflectance": {"wavelength_nm": 720, "reflectance_percent": 42}, "interband_ε2": {"0.5 eV": 17, "0.75 eV": 15, "1 eV": 18, "1.25 eV": 16, "1.5 eV": 15, "2 eV": 19, "3 eV": 14, "5 eV": 4.4}, "colour_CIELAB": {"L*": 78, "a*": -3, "b*": -3, "C*": 4}, "sunlight_absorbed_by_an_opaque_piece_percent": 51, "daylight_through_a_10_nm_film_percent": 19, "width_of_hyperbolic_range_eV": 0.0, "absorption_of_a_small_sphere_in_water_um2_per_um3": {"400 to 700 nm": 13, "700 to 1350 nm": 5.5}, "mean_interband_ε2_from_800_to_2500_nm": 16}, "structure": {"cell": {"a": 4.997, "c": 4.715}, "sites": [["Ba", "1a", 0, 0, 0], ["Mg", "2e", 0, 0.5, 0.5], ["Ni", "1d", 0.5, 0.5, 0.5], ["Ga", "1c", 0.5, 0.5, 0]], "relaxed_in": "r²SCAN", "starting_structure": "a calculated one from the Alexandria database"}, "ground_state": {"method": "r²SCAN", "program": "dft", "energy_above_hull_meV_per_atom": 83, "magnetic_order": "ferromagnetic"}, "notes_on_the_results": {"notes": ["The free electrons' plasma energy is 2.59 eV (2.5 across c and 2.8 along c). The plasmon is given for light polarised along c, where the crystal conducts best. That polarisation's ε₁ first rises through zero at 0.53 eV, but with an ε₂ of 26 that is too damped to count as a plasmon. The lowest zero that is sharp, or has little loss, is the plasmon at 10.80 eV.", "Up to 8 eV, the mean ε₂ of the transitions between bands has a local peak of 23 at 2.3 eV. For light polarised along c, the ε₂ of the transitions between bands is already over 1 at 0.3 eV, the lowest energy that is looked at, so no onset is given. A clear window, in which it stays under 1 just above the plasmon, is looked for only where the plasmon lies under 5 eV.", "The absorption of a small sphere of it in water has no strong, clear peak between 0.5 and 5 eV, but rises to 114 μm² per μm³ by 5 eV. The sphere's plasmon needs ε₁ near −3.5 and a small ε₂.", "From 0.54 eV to 0.63 eV, ε₁ is negative for one polarisation and positive for another. But to count as hyperbolic it has to be larger in size than ε₂ in both, and no such range is 0.05 eV wide. Within that stretch it comes nearest at 0.59 eV, where ε is −2.7 + 16i across c and 4.5 + 26i along c."]}, "run_times": {"this_property": ["r²SCAN single point with independent-particle optics (5 atoms, 686 k-points, 76 bands, k·p interpolation between the k-points, spin-polarised): 82 s on 4 vCPUs (AMD EPYC)."]}}